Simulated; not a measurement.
{"material": "amorphous SiO₂/largely crystalline HfO₂ with an oxide layer of 75% Y and 25% Ti", "family": "dipole layers between amorphous silica and largely crystalline hafnia", "design": {"dopant": "Ti", "codopant": "Y", "share": 75}, "added_cations_1e14_per_cm2": {"Ti": 1.81, "Y": 5.44}, "method": "Learned potentials made this structure. NEP89 quenched the two films, and PET-MAD relaxed them, and then, with every mass set to 25 u, melted the middle of the stack at 5000 K, held it at 3200 K for 4.5 ps, cooled it to 1400 K in 9 ps and then to 100 K, and relaxed it. r²SCAN at 500 eV (PAW, Γ point, dipole correction) then relaxed it for up to 12 steps, towards 0.12 eV/Å. Atoms tagged 0 stayed where the potentials put them, and those tagged 2 moved as one body. The undoped stacks' and crystalline oxides' values were calculated beforehand in the DFT code, with the same PAW files. A threshold shift is the vacuum step of a blank, which is the same stack with a layer of HfO₂, less this stack's.", "check_against_measurements": "This method missed its check: for six elements, differences between mean shifts were 0.32 V off, where 0.25 was allowed and predicting no change gives 0.44. That supports a large change's direction, and not its size. The other quantities are unchecked. Measured with Ti alone, in other stacks: about +0.25 V for 1 nm of its oxide (Maeng et al., Applied Physics Letters 96, 082905, 2010). Measured with Y alone, in other stacks: −0.14 V for 0.1 nm of its oxide, and −0.22 V for 0.7 nm (Zheng et al., IEEE Transactions on Electron Devices, 2022).", "limits": "There is no silicon channel, gate metal or fixed charge, and the layer was put at the interface by hand. The potentials have no explicit long-range electrostatics. PET-MAD's energies favour large dipoles more than r²SCAN's do, so it probably exaggerates differences between layers. The slab's free faces can set its gap. The melt's height is fixed by an assumed volume for each oxide, which the added thickness mostly repeats.", "note": "This is one small glass. Its step scatters from glass to glass by 0.6 to 1.2 V, depending on the layer, so only the mean of many is a prediction. A state's shares are as the DFT code divides it among the atoms, and another division would give other shares.", "zero_of_the_shifts": "The blank only adds HfO₂ to HfO₂, which should shift nothing, yet its vacuum step lies 0.26 ± 0.05 V from that of the stack with no layer, for an unknown cause. So the zero of these shifts is unsure by about that much, and those from the blank were mostly more negative than the measured ones. This layer's mean shift is negative from the blank and positive from the stack with no layer, so the calculation doesn't show which way it moves a threshold.", "threshold_shift_of_all_cells_V": {"mean": -0.217, "standard_error": 0.07, "cells": 128, "mean_from_the_stack_with_no_layer": 0.047}, "r2SCAN": {"vacuum_step_hafnia_less_silica_eV": -1.363, "slab_gap_eV": 4.12, "highest_filled_state_shares": {"O": 0.96, "Si": 0.0, "Hf": 0.04, "Y": 0.0, "Ti": 0.0}, "lowest_empty_state_shares": {"O": 0.24, "Si": 0.0, "Hf": 0.05, "Y": 0.02, "Ti": 0.69}, "threshold_shift_V": -0.459, "largest_force_left_eV_per_angstrom": 0.165, "dopants": {"Ti": {"effective_coordination_number": 4.18, "oxygen_bond_angstrom": 1.836, "share_of_its_oxygens_on_Si": 0.22, "share_of_its_oxygens_on_Hf": 0.56}, "Y": {"effective_coordination_number": 5.63, "oxygen_bond_angstrom": 2.262, "share_of_its_oxygens_on_Si": 0.28, "share_of_its_oxygens_on_Hf": 0.72}}, "Si_O_Si_bridges": 43, "oxygens_on_one_Si": 10, "O_O_bonds": 0}, "structure_from_the_learned_potentials": {"cell_angstrom": [10.5, 10.5, 29.0], "elements": "O O Si O O O O O O Si Si Si Si O O Si O Si O O O Si Si O O Si O O Si O O O O Si O Si Si O O Si O O O O O O O O Si O O O Si O O O O Si Si Si Si O Si Si O O O O O Si O O Hf O O Hf O Hf Hf O O O Hf Hf O O Hf O Hf O Hf O O O Hf O Hf O O O O O Hf O O O O O O O O O O O O O O O O Hf O O Hf Hf O O O Hf O O Hf Hf O O O Hf O O Hf Hf O Hf Hf Hf O O Y Y O Y Ti O O O O O Y Y Y O O Ti O O O", "tags": "110010010100100011101110111010101001111001101001011001010110000100111010212121212121211122222212111112212222111211112111111211222211222212212122111111111111111111111", "positions_angstrom": [[9.972, 5.944, 13.42], [4.628, 8.655, 9.921], [0.344, 5.976, 6.203], [9.718, 9.804, 5.392], [1.037, 5.076, 11.381], [4.152, 6.838, 7.89], [7.251, 0.693, 5.276], [9.003, 4.481, 11.405], [0.529, 8.757, 7.51], [5.302, 10.007, 10.579], [0.458, 9.596, 8.882], [3.5, 6.407, 6.463], [4.162, 3.287, 12.324], [6.832, 5.11, 6.753], [0.654, 3.058, 7.935], [5.507, 4.121, 6.622], [6.668, 10.378, 9.761], [9.462, 8.434, 11.121], [7.775, 5.437, 9.174], [6.113, 8.684, 7.896], [2.979, 2.49, 8.693], [4.056, 3.564, 9.324], [8.122, 5.717, 10.758], [4.323, 5.068, 6.006], [0.368, 8.398, 11.968], [1.863, 8.563, 11.319], [3.166, 1.99, 12.495], [5.189, 3.599, 8.13], [1.44, 1.981, 8.912], [5.562, 2.706, 5.75], [5.111, 3.206, 13.615], [8.28, 10.356, 7.479], [4.118, 0.601, 10.47], [6.818, 10.139, 8.162], [4.544, 0.043, 5.36], [2.793, 0.885, 11.379], [3.279, 7.066, 15.239], [1.959, 7.419, 14.375], [9.646, 9.381, 9.812], [5.759, 1.071, 5.913], [3.595, 9.379, 7.51], [4.752, 3.192, 10.774], [6.969, 6.083, 11.829], [9.48, 6.137, 7.133], [5.799, 9.907, 12.12], [8.721, 3.647, 7.483], [3.735, 7.748, 5.501], [1.696, 9.006, 9.762], [0.486, 8.895, 5.876], [1.571, 1.58, 10.527], [9.17, 6.958, 10.613], [1.92, 6.02, 6.681], [4.563, 8.34, 8.314], [0.078, 3.38, 13.268], [1.916, 9.595, 5.432], [3.18, 4.916, 9.769], [0.292, 7.362, 5.307], [2.582, 5.504, 11.192], [7.235, 9.829, 12.924], [8.717, 0.44, 6.008], [3.476, 9.358, 5.882], [0.119, 4.393, 5.724], [10.071, 3.192, 6.719], [10.303, 4.692, 12.382], [9.642, 1.796, 6.006], [0.574, 0.648, 8.506], [2.653, 7.137, 11.359], [2.491, 9.901, 12.043], [3.484, 8.092, 16.535], [8.234, 5.179, 7.62], [8.254, 8.944, 12.038], [5.866, 0.78, 7.509], [6.662, 5.824, 22.197], [9.713, 1.06, 16.094], [4.913, 6.937, 21.906], [6.825, 6.917, 17.901], [6.66, 4.45, 23.669], [4.954, 4.361, 19.55], [1.414, 3.16, 23.297], [8.205, 2.898, 17.844], [3.164, 4.451, 23.668], [6.623, 8.267, 19.527], [8.413, 8.41, 23.293], [5.391, 2.363, 15.454], [1.416, 9.665, 21.711], [3.133, 0.238, 20.048], [8.363, 4.125, 19.64], [1.292, 0.223, 18.031], [3.162, 5.824, 22.195], [3.162, 9.7, 23.669], [10.163, 0.577, 22.193], [10.163, 4.453, 23.67], [3.163, 2.01, 23.724], [6.663, 7.26, 23.722], [1.413, 9.446, 19.582], [1.414, 4.414, 21.714], [10.212, 6.818, 18.4], [10.147, 2.977, 19.596], [5.0, 5.912, 18.141], [5.219, 2.92, 17.42], [4.985, 0.169, 18.078], [8.411, 4.415, 21.714], [8.413, 3.16, 23.297], [10.147, 5.512, 20.05], [10.163, 2.012, 23.721], [3.162, 7.259, 23.72], [4.913, 1.688, 21.907], [10.163, 7.263, 23.721], [6.676, 0.327, 20.077], [9.66, 3.966, 15.768], [10.136, 8.242, 19.931], [8.411, 9.664, 21.709], [8.336, 0.26, 18.135], [1.408, 5.386, 18.133], [6.537, 0.809, 16.068], [3.437, 8.239, 19.458], [8.412, 6.939, 21.906], [3.158, 5.569, 20.021], [6.724, 5.515, 20.051], [6.634, 1.5, 18.307], [1.358, 7.938, 18.181], [6.532, 3.0, 19.727], [10.175, 1.48, 18.045], [6.662, 0.574, 22.197], [9.606, 8.641, 14.778], [3.264, 3.1, 19.458], [10.162, 9.703, 23.663], [1.414, 8.41, 23.293], [4.912, 9.662, 21.712], [1.414, 1.691, 21.906], [8.455, 9.369, 19.628], [1.435, 4.025, 19.606], [4.914, 4.412, 21.712], [6.664, 2.01, 23.723], [6.663, 9.701, 23.668], [4.913, 8.408, 23.296], [8.451, 5.469, 18.088], [8.412, 1.691, 21.906], [3.162, 0.574, 22.198], [3.053, 6.738, 18.158], [1.412, 6.94, 21.905], [4.956, 9.488, 19.684], [10.162, 5.825, 22.198], [4.914, 3.159, 23.295], [6.354, 8.471, 16.813], [10.153, 0.279, 19.984], [6.614, 6.693, 13.89], [1.208, 4.488, 16.094], [3.069, 5.665, 16.055], [8.268, 9.716, 16.063], [8.087, 4.323, 16.425], [7.163, 5.923, 15.942], [8.684, 8.099, 17.866], [3.856, 1.11, 15.72], [1.289, 2.837, 17.596], [4.618, 7.306, 14.382], [9.099, 2.216, 14.362], [3.14, 1.465, 17.934], [4.937, 9.575, 15.695], [7.892, 0.674, 13.454], [0.054, 6.44, 16.235], [0.116, 7.248, 14.587], [3.414, 4.752, 12.387], [7.271, 3.266, 15.196], [6.814, 8.938, 14.242]]}, "structure_after_r2SCAN": {"cell_angstrom": [10.5, 10.5, 29.0], "elements": "O O Si O O O O O O Si Si Si Si O O Si O Si O O O Si Si O O Si O O Si O O O O Si O Si Si O O Si O O O O O O O O Si O O O Si O O O O Si Si Si Si O Si Si O O O O O Si O O Hf O O Hf O Hf Hf O O O Hf Hf O O Hf O Hf O Hf O O O Hf O Hf O O O O O Hf O O O O O O O O O O O O O O O O Hf O O Hf Hf O O O Hf O O Hf Hf O O O Hf O O Hf Hf O Hf Hf Hf O O Y Y O Y Ti O O O O O Y Y Y O O Ti O O O", "tags": "110010010100100011101110111010101001111001101001011001010110000100111010212121212121211122222212111112212222111211112111111211222211222212212122111111111111111111111", "positions_angstrom": [[10.544, 5.589, 13.14], [4.597, 8.645, 9.916], [0.344, 5.976, 6.203], [9.718, 9.804, 5.392], [1.117, 4.846, 10.883], [4.152, 6.838, 7.89], [7.251, 0.693, 5.276], [9.111, 4.301, 11.243], [0.529, 8.757, 7.51], [5.218, 10.044, 10.505], [0.458, 9.596, 8.882], [3.5, 6.407, 6.463], [4.126, 3.288, 12.25], [6.832, 5.11, 6.753], [0.654, 3.058, 7.935], [5.507, 4.121, 6.622], [6.62, 10.408, 9.745], [9.427, 8.333, 11.027], [7.777, 5.427, 9.16], [6.113, 8.684, 7.896], [2.958, 2.516, 8.697], [4.071, 3.563, 9.29], [8.241, 5.597, 10.717], [4.323, 5.068, 6.006], [0.29, 8.417, 11.966], [1.813, 8.551, 11.329], [3.186, 1.959, 12.475], [5.189, 3.599, 8.13], [1.427, 1.991, 8.914], [5.562, 2.706, 5.75], [5.11, 3.293, 13.506], [8.28, 10.356, 7.479], [4.007, 0.593, 10.367], [6.818, 10.139, 8.162], [4.544, 0.043, 5.36], [2.743, 0.879, 11.357], [3.435, 7.099, 14.815], [2.066, 7.573, 14.076], [9.619, 9.32, 9.758], [5.759, 1.071, 5.913], [3.595, 9.379, 7.51], [4.736, 3.156, 10.733], [7.152, 5.946, 11.831], [9.48, 6.137, 7.133], [5.706, 10.007, 12.04], [8.721, 3.647, 7.483], [3.735, 7.748, 5.501], [1.671, 9.009, 9.777], [0.486, 8.895, 5.876], [1.529, 1.596, 10.526], [9.339, 6.807, 10.581], [1.92, 6.02, 6.681], [4.563, 8.34, 8.314], [0.373, 3.053, 12.815], [1.916, 9.595, 5.432], [3.359, 4.999, 9.656], [0.292, 7.362, 5.307], [2.597, 5.478, 11.011], [7.246, 9.887, 12.589], [8.717, 0.44, 6.008], [3.476, 9.358, 5.882], [0.119, 4.393, 5.724], [10.071, 3.192, 6.719], [10.542, 4.391, 12.01], [9.642, 1.796, 6.006], [0.574, 0.648, 8.506], [2.538, 7.09, 11.293], [2.43, 9.902, 12.035], [3.706, 7.997, 16.189], [8.234, 5.179, 7.62], [8.056, 8.724, 11.781], [5.866, 0.78, 7.509], [6.917, 5.534, 21.707], [9.96, 0.721, 15.609], [5.168, 6.648, 21.416], [7.064, 6.622, 17.461], [6.916, 4.161, 23.179], [5.197, 4.081, 19.037], [1.67, 2.87, 22.807], [8.438, 2.656, 17.363], [3.419, 4.161, 23.178], [6.857, 8.017, 19.036], [8.669, 8.121, 22.803], [5.637, 2.283, 15.156], [1.671, 9.376, 21.22], [3.381, -0.024, 19.567], [8.618, 3.855, 19.159], [1.547, -0.039, 17.551], [3.417, 5.534, 21.704], [3.418, 9.411, 23.179], [10.418, 0.288, 21.703], [10.418, 4.164, 23.18], [3.418, 1.72, 23.234], [6.918, 6.97, 23.232], [1.673, 9.174, 19.104], [1.67, 4.125, 21.223], [10.459, 6.557, 17.946], [10.395, 2.702, 19.093], [5.221, 5.666, 17.656], [5.443, 2.799, 17.101], [5.227, -0.077, 17.621], [8.666, 4.126, 21.224], [8.669, 2.87, 22.807], [10.422, 5.227, 19.572], [10.418, 1.722, 23.231], [3.417, 6.97, 23.23], [5.168, 1.399, 21.416], [10.418, 6.973, 23.231], [6.919, 0.045, 19.608], [9.938, 3.707, 15.308], [10.387, 7.964, 19.48], [8.667, 9.375, 21.219], [8.598, 0.029, 17.716], [1.662, 5.126, 17.625], [6.804, 0.706, 15.765], [3.658, 7.979, 19.011], [8.668, 6.65, 21.415], [3.4, 5.302, 19.525], [6.975, 5.262, 19.529], [6.902, 1.245, 17.886], [1.587, 7.683, 17.709], [6.81, 2.739, 19.308], [10.451, 1.209, 17.558], [6.918, 0.285, 21.706], [9.224, 7.934, 14.321], [3.486, 2.838, 19.021], [10.418, 9.414, 23.173], [1.669, 8.12, 22.803], [5.168, 9.372, 21.222], [1.67, 1.402, 21.416], [8.71, 9.092, 19.163], [1.675, 3.776, 19.111], [5.169, 4.123, 21.221], [6.919, 1.72, 23.232], [6.919, 9.411, 23.178], [5.169, 8.118, 22.805], [8.73, 5.212, 17.623], [8.668, 1.401, 21.415], [3.418, 0.285, 21.707], [3.29, 6.496, 17.674], [1.668, 6.65, 21.414], [5.189, 9.209, 19.208], [10.417, 5.536, 21.707], [5.169, 2.869, 22.805], [6.598, 8.15, 16.303], [10.419, 0.004, 19.501], [6.933, 6.869, 13.757], [1.473, 4.274, 15.553], [3.218, 5.64, 15.533], [8.465, 9.465, 15.697], [8.356, 4.07, 15.964], [7.351, 5.628, 15.562], [8.929, 7.851, 17.418], [4.117, 1.016, 15.347], [1.538, 2.59, 17.088], [4.78, 7.381, 13.975], [9.37, 1.972, 13.908], [3.364, 1.234, 17.509], [5.14, 9.492, 15.37], [8.098, 0.693, 12.776], [0.282, 6.217, 15.798], [0.259, 7.039, 14.192], [3.293, 4.709, 12.284], [7.541, 3.018, 14.735], [6.916, 9.17, 14.006]]}, "run_times": ["melt and quench of 2 cells with the learned potential PET-MAD, 64 runs (165 atoms): 2,120 to 9,281 s each on 4 vCPUs (AMD EPYC, Intel Xeon).", "r²SCAN relaxation, 128 runs (165 atoms): 113 to 1,138 s each on 16 vCPUs (AMD EPYC, Intel Xeon).", "HSE06 single point, 4 runs (165 atoms): 720 to 931 s each on 16 vCPUs (Intel Xeon)."]}